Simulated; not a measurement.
{"formula": "Ca10Si6F", "space_group": "I-42m", "property": "surface energy and work function", "of": {"face": "(1 0 1)", "termination": "half a plane of SiF, with Ca at 0.45 Å beneath it as cut"}, "method": {"name": "r²SCAN on a slab", "program": "dft", "known_error": "In our r²SCAN tests on four faces of Fe and Ni, work functions were 0.25 to 1.0 eV too low, and Fe's mean surface energy matched measurement; other magnets' are untested."}, "notes": ["The slab was started in the crystal's magnetic order, and no other was tried at the face.", "The surface stress is rough: in our test on one face of a metal, it went from 0.8 to 1.9 N/m with the mesh and the thickness.", "The cut leaves half of one plane on each side, and a face that ends in a whole plane can have very different values.", "The cut breaks 20.6 Ca–Si (3.08 to 3.67 Å), 6.3 Ca–Ca (3.48 to 3.58 Å) and 3.2 Ca–F (2.34 Å) bonds per nm², for the two new faces together.", "The slab is bare and stoichiometric. A learned potential (PET-OMat) chose its cut and starting positions, from which r²SCAN relaxed it, with its middle held. A reconstruction may have been missed, and no other thickness was tried."], "caution": "Some of these results are doubtful; see the notes after them.", "values": {"surface_energy_J_per_m2": 1.01, "work_function_eV": 3.18, "tensile_surface_stress_averaged_over_directions_N_per_m": -0.1, "outer_atoms_move_out_from_slab_middle_A": {"Si": -0.65, "F": -0.32}}, "structure": {"cell": {"a": 7.63, "c": 14.673}, "sites": [["Ca", "4d", 0, 0.5, 0.25], ["Ca", "8i", 0.1676, 0.1676, 0.101], ["Ca", "8i", 0.18, 0.18, 0.3904], ["Si", "4c", 0, 0.5, 0], ["Si", "8i", 0.1117, 0.1117, 0.7473], ["F", "2a", 0, 0, 0]], "relaxed_in": "r²SCAN", "starting_structure": "a calculated one from the Materials Project", "slab": {"atoms": 68, "thickness_A": 13.5, "surface_cell": {"a": 7.63, "b": 16.54, "gamma": 90.0}}}, "ground_state": {"method": "r²SCAN", "program": "dft", "energy_above_hull_meV_per_atom": 6, "magnetic_order": "ferromagnetic", "kind_of_order_is_decided_in_this_method": false}, "notes_on_the_results": {"notes": ["Relaxing forms new Ca–F bonds of 2.30 Å in place of severed ones.", "It moves F atoms by up to 1.6 Å, so the values are of a face that has rearranged, and may no longer end as it was cut.", "Another cut of this face gives 0.95 J/m², as the mean of its two sides.", "Another cut of this face gives 0.96 J/m², as the mean of its two sides.", "The remaining notes are on the crystal's structure and ground state.", "The magnetic order is undecided, since the lowest states are too close to rank with confidence. DFT often gives a metal weak moments that the real one lacks, so this one's may not be real."]}, "run_times": {"this_property": ["The learned potential PET-OMat, first guess at the structure, which DFT may not use (17 atoms): 8 s on 4 vCPUs (Intel Xeon).", "The learned potential PET-OMat, screening and relaxations of candidate slabs, 3 runs (at most 96 atoms): from 54 s (1 face) to 3.8 min (13 faces) on 16 vCPUs, summing to 6.1 min.", "r²SCAN relaxation in a fixed cell, 6 runs (spin-polarised, cell with vacuum): from 91 s (34 atoms, 20 k-points, 5 steps) to 11 min (51 atoms, 16 k-points, 6 steps) on 16 vCPUs, summing to 38 min.", "r²SCAN single point, 10 runs (spin-polarised): from 82 s (17 atoms, 480 k-points) to 15 min (68 atoms, 32 k-points, cell with vacuum) on 16 vCPUs, summing to 66 min.", "Together these used 29 vCPU-hours.", "These runs were for 6 cuts of its faces together."]}}